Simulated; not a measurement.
{"formula": "La3CoSi2", "space_group": "Pnma", "property": "relaxed structure and formation energy", "method": {"name": "r²SCAN", "program": "dft", "known_error": "On magnetic metals in our tests, it missed measured formation enthalpies by 0.08 eV per atom and volumes by 2% on average. Its competing phases and elements may have used any of our builds. Put on one zero, their energies agreed within 0.13 meV per atom in nine of ten, but about one magnetic run in fifty ended in another state."}, "notes": ["A learned potential took the relaxation's first steps, and DFT finished it. No distortion of lower symmetry was looked for, except any that an order of spins or orbitals brings, so the crystal may be unstable against one.", "The hull is built from a list of measured and predicted phases of these elements, in the same method. Most of those were relaxed by a learned potential and then loosely by DFT, which in a few left the potential's cell as it was.", "In our tests the cohesive energies of 22 transition metals missed by 0.4 eV per atom on average, and a compound carries its elements' errors in proportion.", "The states at the Fermi level are averaged over about 0.1 eV.", "A label such as La1 counts that element's sites, in the structure's order.", "The formation energy is relative to double hcp La, ferromagnetic fcc Co (lower in r²SCAN than its usual form) and diamond Si.", "Our list of phases has no other structure of this formula, so none was compared.", "r²SCAN puts the magnetic metals Cr, Fe and Co too low in energy beside many of their compounds, so one that has been made can seem unstable, most of all where that element is among its competing phases. In our tests, the formation energies of CoSb, Co₂P, Zr₂Co, HfCo₂, FeGe, FeSi and Cr₃Si lay about 0.1 to 0.2 eV per atom above measured ones, but those of Pt's alloys with Cr or Fe (CrPt₃, FePt, FePt₃ and Fe₃Pt) lay about as far below.", "r²SCAN can give a metal moments that are too large, or that the real one lacks, and can choose the wrong order."], "caution": "Some of these results are doubtful; see the notes after them.", "values": {"formation_energy_eV_per_atom": -0.595, "energy_above_hull_meV_per_atom": 29, "cohesive_energy_eV_per_atom": 4.9, "band_gap_eV": 0.0, "states_at_fermi_level_per_eV_per_atom": 0.37, "unenhanced_sommerfeld_coefficient_mJ_per_K2_per_mol_of_atoms": 0.86, "density_g_per_cm3": 5.78, "volume_Å3_per_atom": 25.47, "magnetic_order": "antiferromagnetic", "kind_of_order_is_decided_in_this_method": false, "net_moment_μB_per_formula_unit": 0.0, "dimensions_of_bonding": 3, "is_polar": false, "nearest_neighbours_Å": {"Co–Si": 2.51, "La–Co": 2.89, "La–Si": 3.0}, "neighbours": {"La1": "1 Co at 2.89 Å, 5 Si (2 at 3.13, 2 at 3.21 and 1 at 3.45 Å) and 7 La at 3.92 to 4.08 Å", "La2": "2 Co at 2.93 Å, 5 Si (4 at 3.03 to 3.32 and 1 at 3.77 Å) and 7 La at 3.63 to 4.08 Å", "La3": "5 Si (1 at 3.00, 2 at 3.17 and 2 at 3.18 Å), 3 Co (1 at 3.14 and 2 at 3.16 Å) and 6 La at 3.63 to 4.00 Å", "Co": "3 Si at 2.51 Å and 6 La at 2.89 to 3.16 Å", "Si1": "1 Co at 2.51 Å and 8 La at 3.09 to 3.77 Å", "Si2": "2 Co at 2.51 Å (118° apart) and 7 La at 3.00 to 3.32 Å"}, "lowest_mixture_of_other_formulas": [{"formula": "LaCoSi", "space_group": "P4/nmm", "share_of_atoms": 0.429, "formation_energy_eV_per_atom": -0.642, "structure_is_from": "the Materials Project"}, {"formula": "La5Si3", "space_group": "I4/mcm", "share_of_atoms": 0.381, "formation_energy_eV_per_atom": -0.676, "structure_is_from": "the Materials Project"}, {"formula": "La5CoSi2", "space_group": "Pbam", "share_of_atoms": 0.191, "formation_energy_eV_per_atom": -0.477, "structure_is_by_analogy": true}], "energy_above_that_mixture_meV_per_atom": 29}, "structure": {"cell": {"a": 12.116, "b": 4.306, "c": 11.714}, "sites": [["La", "4c", 0.0592, 0.25, 0.1255], ["La", "4c", 0.2176, 0.25, 0.799], ["La", "4c", 0.3827, 0.25, 0.0578], ["Co", "4c", 0.1298, 0.25, 0.3613], ["Si", "4c", 0.2965, 0.25, 0.4881], ["Si", "4c", 0.4673, 0.25, 0.817]], "relaxed_in": "r²SCAN", "before_relaxation": {"source": "a calculated one from the Alexandria database", "space_group": "Pnma", "cell": {"a": 12.048, "b": 4.265, "c": 11.706}, "sites": [["La", "4c", 0.0571, 0.25, 0.126], ["La", "4c", 0.2174, 0.25, 0.7996], ["La", "4c", 0.384, 0.25, 0.0566], ["Co", "4c", 0.131, 0.25, 0.3627], ["Si", "4c", 0.2972, 0.25, 0.4905], ["Si", "4c", 0.4678, 0.25, 0.8162]]}}, "notes_on_the_results": {"notes": ["The relaxed crystal is itself among the listed phases, one from Alexandria.", "The magnetic order is undecided, since the lowest states are too close to rank with confidence."]}, "run_times": {"relaxation_and_ground_state": ["The learned potential PET-OMat, first guess at the structure, which DFT may not use (24 atoms): 10 s on 4 vCPUs (AMD EPYC).", "r²SCAN single point (24 atoms, 20 k-points, spin-polarised): 32 s on 4 vCPUs (AMD EPYC).", "r²SCAN single point, 16 runs: from 10 s (24 atoms, 72 k-points, light settings) to 2.8 min (96 atoms, 16 k-points, spin-polarised, light settings) on 16 vCPUs, summing to 15 min.", "r²SCAN single point (24 atoms, 160 k-points, spin-polarised): 6 s on one H100 GPU.", "r²SCAN relaxation (24 atoms, 84 k-points, spin-polarised, 10 steps): 9 s on one H100 GPU.", "r²SCAN single point with band energies (48 atoms, 80 k-points, bands at 74 k-points, spin-polarised): 6.4 min on 16 vCPUs (AMD EPYC).", "Together these used 5.7 vCPU-hours and 15 s of an H100."]}}